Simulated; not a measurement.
{"formula": "CaAl2SiO6", "space_group": "Cc", "property": "point defect", "of": {"defect": "Al on Si's site"}, "method": {"name": "r²SCAN supercell at one k-point, searched from several starting structures in PBEsol, corrected for its size, and set against HSE06's band edges", "program": "VASP 6.6.1, with our DFT code for the band edges and the permittivity, and pydefect 0.10.1 for the correction", "known_error": "This sort of defect wasn't checked systematically, but donors' levels deeper than 0.1 eV were 0.4 eV from measured ones on average, and anion vacancies' 0.6 eV, and localised holes were up to 0.8 eV too deep; formation energies were 0.5 eV off for Schottky and Frenkel pairs, nearly all in halides, and a like calculation of neutral oxygen vacancies was 0.8 eV off."}, "notes": ["Charges from +1 to −1 were calculated, in a supercell of 80 atoms whose images lie 9.6 Å apart. There, at one mean-value k-point, away from Γ, VASP relaxed eleven defect structures with PBEsol, and then, with r²SCAN, the best at each charge that the defect held. A relaxation stops, often at its first step in the second functional, once it is predicted to gain under 4 meV more in the first or 8 meV in the second, and that gain is counted. One that runs out of steps may have up to 50 meV left. The size correction (after Kumagai and Oba) uses a static permittivity of 8.5 to 9.5 by axis.", "The remaining notes are on the crystal's structure and ground state.", "The gap in r²SCAN is typically 20 to 30% too narrow, by our tests."], "caution": "Some of these results are doubtful; see the notes after them.", "structure": {"cell": {"a": 9.631, "b": 8.631, "c": 5.268, "beta": 105.91}, "sites": [["Ca", "4a", 0, 0.1866, 0], ["Al", "4a", 0.0081, 0.4107, 0.5208], ["Al", "4a", 0.2972, 0.402, 0.9695], ["Si", "4a", 0.2223, 0.0963, 0.5418], ["O", "4a", 0.1065, 0.4266, 0.8833], ["O", "4a", 0.1402, 0.2576, 0.4626], ["O", "4a", 0.1626, 0.0111, 0.7714], ["O", "4a", 0.3737, 0.4742, 0.7329], ["O", "4a", 0.3719, 0.2226, 0.0802], ["O", "4a", 0.3973, 0.0898, 0.634]], "relaxed_in": "r²SCAN", "starting_structure": "a calculated one from the Materials Project"}, "values": {"host_band_gap_eV": 6.64, "stable_charges": [0, -1], "further_charges_may_be_stable": true, "transition_levels": [{"charges": "0/-1", "above_valence_band_eV": 1.69, "below_conduction_band_eV": 4.96, "kind": "hole localised at the defect"}], "formation_energy_with_fermi_level_at_valence_band_top_eV": {"+1": 1.28, "0": 0.31, "-1": 2.0}, "formation_energy_with_fermi_level_in_mid_gap_eV": -1.32, "growth_for_these_energies": {"favours_the_defect": "most", "chemical_potentials_from_elements_at_0_K_eV": {"Al": -6.62, "Si": -7.62}, "in_equilibrium_with": ["the phases into which the crystal would decompose, in its place", "O₂ gas at 1000 K and 1 bar", "solid Al₂O₃ from the Materials Project", "solid Ca₃Al₂Si₃O₁₂ from the Materials Project", "solid Ca₂Al₂SiO₇ from the Materials Project"]}, "opposite_growth": {"chemical_potentials_from_elements_at_0_K_eV": {"Al": -1.44, "Si": 0.0}, "in_equilibrium_with": ["the phases into which the crystal would decompose, in its place", "elemental Si", "solid Al₂O₃ from the Materials Project", "solid Al₂SiO₅ from the Materials Project"], "adds_to_formation_energy_eV": 2.43}, "unpaired_electrons": {"0": 1, "-1": 0}, "capture_of_a_carrier": {"charge_before": 0, "captures": "electron", "zero_phonon_line_eV": 4.96, "relaxation_energy_eV": 1.28, "mean_phonon_energy_meV": 72, "huang_rhys_factor": 17.7, "classical_barrier_to_nonradiative_capture_eV": 2.63, "emission_peak_if_radiative_eV": 3.67, "emission_width_at_300_K_eV": 0.76}}, "ground_state": {"method": "r²SCAN", "program": "our DFT code", "energy_above_hull_meV_per_atom": 56, "magnetic_order": "none"}, "notes_on_the_results": {"notes": ["Aligned by the mean electrostatic potential, HSE06's valence-band top lies 0.85 eV below r²SCAN's, and its conduction-band bottom 0.18 eV above r²SCAN's, whose gap is 5.62 eV with the supercell's settings. Unless it is said below, a deep level stays put while those edges move, so its depth changes by that edge's shift.", "At the level (0/−1) the hole is localised on a pair of O that were 2.82 Å apart. Its energy is taken from the orbital that it empties, in the distorted cell with that orbital filled, since r²SCAN would spread it out, and moves with the valence-band top from r²SCAN to HSE06. It isn't known whether the defect can turn positive, since no starting structure put a second hole into the first one's distortion.", "At a charge of −1, it has 4 O at 1.70 to 1.77 Å, where Si had 4 O at 1.60 to 1.66 Å. At a charge of 0 the defect has the localised hole. It is shared by two O, which close from 2.82 to 2.48 Å and hold 54% and 38% of its orbital.", "These energies put the crystal 56 meV per atom above its competing phases of other formulas, so it is taken as level with them, which narrows the chemical potentials' range or fixes them.", "At a charge of 0 the defect can capture an electron from the conduction-band bottom, which frees 4.96 eV. The atoms then move, by 1.8 amu^½ Å in mass-weighted distance, and give 1.28 eV to phonons, so the emission peaks at 3.67 eV. Of that relaxation, 0.44 eV is the correction for the cell's size, mostly for the ions' polarisation beyond it. The motion and its forces are only those within the cell. By the forces that set off that motion, the phonons' mean energy is 72 meV, and so the Huang–Rhys factor is 18. That makes the band 0.72 eV wide at half its height in the cold, and 0.76 eV at 300 K. The two states' parabolas cross 2.6 eV up, which is the classical barrier to capture without light. Any error in HSE06's gap passes into these energies. Stiff modes rule the phonons' mean energy, so the Huang–Rhys factor is a lower bound. The electron is taken from its band's edge, though by this method it first traps itself in this crystal, by 0.59 eV, which would lower the zero-phonon line by as much. In our tests in GaN, this method's emission peaks were 0.15 to 0.9 eV too low.", "By this method a hole also traps itself in the perfect crystal, by 1.09 eV, so no more than the rest of its depth binds it to the defect.", "O₂ is taken as no richer than at 1000 K and 1 bar, and all else is at 0 K. With the Fermi level less than 4.64 eV below the conduction-band bottom its energy is below zero, so it would form until it had pushed the Fermi level back. No growth is in equilibrium with so unstable a crystal. Its own atoms' chemical potentials are on average 0.06 eV higher than those that are used, and one element's may be many times that, which would shift the formation energies, but not the levels.", "Only the nearest neighbours are listed, so longer bonds may be left out. HSE06 often makes so wide a gap too narrow, by a few tenths of an eV or, in the widest, by over 2 eV, so levels may lie further from one edge or both than is given, and one just inside the true gap may be missed. The edges' error also passes into the formation energies of charged states, and of those with a shallow or localised carrier.", "The remaining notes are on the crystal's structure and ground state.", "Another structure of this formula, one from the Materials Project in space group C2, lies 36 meV per atom below the crystal."]}, "run_times": {"this_property": ["Our DFT code, r²SCAN single point (20 atoms, 45 k-points): 17 s on 4 vCPUs (Intel Xeon).", "Our DFT code, HSE06 single point with band energies (20 atoms, 30 k-points, bands at 1 k-point): 30 s on 16 vCPUs (AMD EPYC).", "Our DFT code, r²SCAN single point with band energies (20 atoms, 90 k-points, bands at 4 k-points): 17 s on 4 vCPUs (Intel Xeon).", "Our DFT code, r²SCAN DFPT Γ-point phonons, permittivity and Born charges with their ground state (20 atoms, 45 k-points, further k-points of its own for the field's response): 30 s on 16 vCPUs (AMD EPYC).", "pydefect, finite-size charge corrections, 18 runs: 1 to 3 s each on 4 vCPUs (AMD EPYC), summing to 42 s.", "Its runs, timed or not, include those on the perfect crystal, and any on an element, but not those behind its hull of competing phases."]}}